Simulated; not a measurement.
{"formula": "Pb2InTaO6", "space_group": "C2/m", "property": "Bader charges", "method": {"name": "r²SCAN, with Bader's analysis of the density", "program": "our DFT code", "known_error": "In our tests on over 100 crystals, our DFT code's and VASP's mean charges of an element differed by 0.01 e in the median, and by about 0.3 e at most, in perchlorates, where our DFT code's match a calculation with all the electrons."}, "notes": ["A Bader charge is not an oxidation state: in a salt it's usually smaller, and in an alloy it also counts how the atoms share the space.", "Our own script averages the atoms' charges, and gives any maximum of the density on a bond between two like atoms of a non-metal or metalloid to those atoms.", "The values leave out spin–orbit coupling.", "The remaining notes are on the crystal's structure and ground state.", "The gap in r²SCAN is typically 20 to 30% too narrow, by our tests.", "With spin–orbit coupling a gap in r²SCAN is usually too narrow, so it needn't be nearer the real one than the gap without."], "structure": {"cell": {"a": 9.931, "b": 5.778, "c": 5.846, "beta": 125.37}, "sites": [["Pb", "4i", 0.2479, 0, 0.7306], ["In", "2a", 0, 0, 0], ["Ta", "2d", 0, 0.5, 0.5], ["O", "4i", 0.2618, 0, 0.1909], ["O", "8j", 0.0435, 0.2573, 0.3063]], "relaxed_in": "r²SCAN", "starting_structure": "a calculated one, made by putting other elements into a structure from the Materials Project or the Crystallography Open Database and relaxing it with the learned potential PET-OMat"}, "values": {"mean_charges_e": {"Pb": 1.43, "In": 2.01, "Ta": 3.0, "O": -1.31}, "mean_basin_volumes_Å3": {"Pb": 19.8, "In": 11.1, "Ta": 8.9, "O": 12.9}}, "ground_state": {"method": "r²SCAN", "program": "our DFT code", "energy_above_hull_meV_per_atom": 38, "magnetic_order": "none"}, "run_times": {"this_property": ["Our DFT code, r²SCAN single point with Bader charges (10 atoms, 300 k-points): 26 s on 4 vCPUs (Intel Xeon)."]}}